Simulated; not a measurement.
{"formula": "Na2Ni2NpS4", "space_group": "C2/m", "property": "band gap", "method": {"name": "HSE06, without phonons or spin–orbit coupling", "program": "dft", "known_error": "We have no test on such magnets, and in our tests on four magnetic dioxides of actinides HSE06 missed the measured gap by 0.3 eV on average."}, "notes": ["Whether the gap is direct is judged in the zone of the magnetic cell, which is twice as large as the crystal's primitive cell and folds its bands.", "HSE06 can open a false gap in a magnetic chalcogenide, pnictide or intermetallic compound of V, Cr, Fe, Co or Ni that is really a metal, or make a real gap far too wide: in one of our tests three times the measured one.", "Spin–orbit coupling, which is left out, splits a partly filled f shell, and may change this gap markedly.", "The remaining notes are on the crystal's structure and ground state.", "A partly filled 5f shell has several states in r²SCAN, and a calculation can end in one that is up to 0.1 eV per atom above the lowest, with another gap and another ranking of the magnetic orders.", "The ground state's moments on neptunium are the spins alone, without the orbital moments that spin–orbit coupling brings. The real moments on neptunium, and their order, may be quite different, or they may vanish.", "r²SCAN puts the filled 5f levels of neptunium too high and the empty ones too low, so the real gap may be much wider than r²SCAN's.", "r²SCAN can choose the wrong magnetic order, or give one to a crystal that really has none."], "caution": "Some of these results are doubtful; see the notes after them.", "structure": {"cell": {"a": 13.973, "b": 3.784, "c": 7.221, "beta": 113.16}, "sites": [["Na", "4i", 0.1306, 0, 0.5644], ["Ni", "4i", 0.3105, 0, 0.0045], ["Np", "2a", 0, 0, 0], ["S", "4i", 0.209, 0, 0.1938], ["S", "4i", 0.4794, 0, 0.2493]], "relaxed_in": "r²SCAN", "starting_structure": "a calculated one from the Alexandria database"}, "values": {"band_gap_eV": 1.78, "gap_type": "indirect", "least_direct_gap_eV": 1.91, "band_gap_with_spin_orbit_eV": null}, "ground_state": {"method": "r²SCAN", "program": "dft", "energy_above_hull_meV_per_atom": 69, "band_gap_eV": 0.49, "band_gap_with_spin_orbit_eV": 0.48, "magnetic_order": "antiferromagnetic"}, "notes_on_the_results": {"notes": ["HSE06's state is the lower of two that were found with the d or f orbitals filled differently, by 6 meV per atom.", "HSE06 with spin–orbit coupling isn't set up here for magnets. The change that the coupling makes in r²SCAN would leave a gap of 1.77 eV, but what it does to this partly filled shell there needn't hold in HSE06.", "The remaining notes are on the crystal's structure and ground state.", "In its magnetic order, a distortion strains the crystal by up to 1.1% and shifts atoms by up to 0.09 Å, which is averaged out in the structure that is given."]}, "run_times": {"this_property": ["HSE06 single point with band energies, 2 runs (18 atoms, 3×3×3 k-mesh, bands at 8 k-points, spin-polarised): 16 to 36 min each on 16 vCPUs (Intel Xeon).", "PBEsol+U single point, 2 runs (18 atoms, 8 k-points, spin-polarised): 15 s to 3.0 min each on 4 vCPUs (Intel Xeon).", "PBEsol+U search for the lowest filling of the orbitals (18 atoms, 8 k-points, spin-polarised, light settings): 3.0 min on 4 vCPUs (Intel Xeon).", "Together these used 14 vCPU-hours."]}}